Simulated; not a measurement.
{"material": "amorphous Zr₀.₈Si₀.₂O₂ on GaN", "family": "amorphous insulators on GaN and silicon carbide", "design": {"channel": "GaN", "host": "Zr", "guest": "Si", "share": 0.2, "nitrogen": 0}, "what": "one periodic stack of amorphous Zr₀.₈Si₀.₂O₂ and GaN(0001), with two interfaces", "formula": "Ga120Zr28H18N120O79Si7", "method": "Quenched from the melt with the learned potential PET-MAD, and partly relaxed in r²SCAN with the channel's inner planes held. The barriers use this stack's line-up, HSE06 edges for the channel, and dielectric-dependent PBE0 edges for the vibrating glass. The channel is two mirrored halves, whose backs are capped with hydrogen and face each other across a gap.", "check_against_measurements": {"summary": "Barriers for holes were compared with 18 photoemission values from three groups, mostly of simple oxides on GaN. A change of insulator within one group's values was 0.63 eV off, against 1.03 eV for predicting no change, but among the metal oxides alone it was hardly better than predicting no change. Barriers for electrons failed the same check (1.6 eV off, no better than no change), and oxynitrides, the interface's own dipole and the other properties are unchecked.", "properties": {"barrier for holes": {"bar": "missed, with an error in a change of 0.63 eV, where 0.5 was allowed and predicting no change gives 1.03", "least_change_taken_as_resolved": "0.65 eV"}}, "failed": {"barrier for electrons": "an error in a change of 1.63 eV, against a bar of 0.50 and 1.60 for predicting no change"}}, "known_limit": "Against 12 measured cases on GaN and SiC, ten of this method's conduction edges were within about 0.8 eV, as often high as low. MgO's was about 3 eV too low, and that of an oxide of Al and Ti 1.5 eV too high. So a change in the barrier for electrons between insulators was no better than predicting none.", "caveats": ["By our own rule, a cell is partly crystallised if its cations' strongest Bragg peak is over half a perfect crystal's. Glassy ones have 0.15 to 0.4 of it, and some lie between.", "The hybrid's gaps of these glasses can miss those of real films by about 2 eV either way. Silica's is 9.9 eV against a measured 8.9 (Afanas'ev and Stesmans, 2000), and MgO's barriers on GaN are 2.3 eV for holes and 0.1 for electrons, against a measured 1.2 and 2.8 (Supardan and colleagues, 2019)."], "against_photoemission": "This very pair wasn't compared. In the check's ZrO₂ on GaN, the insulator's conduction edge over the channel's valence edge is 0.32 eV below one group's measured value, and the barrier for holes is 0.75 eV above one group's measured value. This design may miss by another amount.", "quench_ps": 13.8, "partly_crystallised": false, "strongest_bragg_peak_of_the_cations": 0.218, "barriers_ev": {"electrons": 1.843, "holes": 1.106}, "r2scan_gap_at_one_k_point_ev": 2.345, "largest_force_left_ev_angstrom": 0.039, "structure_from_learned_potential": {"lattice_angstrom": [[9.567, 5.524, 0.0], [-9.567, 5.524, 0.0], [0.0, 0.0, 45.503]], "sites_fractional": [["Ga", 0.003, 0.5026, 0.616], ["Ga", 0.168, 0.8318, 0.6161], ["Ga", 0.0042, 0.0005, 0.6152], ["Ga", 0.1542, 0.3212, 0.6187], ["Ga", 0.332, 0.6693, 0.6183], ["Ga", 0.3304, 0.164, 0.617], ["Ga", 0.5058, 0.5071, 0.6171], ["Ga", 0.6741, 0.845, 0.618], ["Ga", 0.4988, 0.0031, 0.6191], ["Ga", 0.6629, 0.3328, 0.6166], ["Ga", 0.8275, 0.6668, 0.6102], ["Ga", 0.8306, 0.1726, 0.614], ["N", 0.1673, 0.667, 0.6017], ["N", 0.3331, 0.9994, 0.6026], ["N", 0.1688, 0.1659, 0.6016], ["N", 0.3291, 0.4962, 0.6062], ["N", 0.5018, 0.8359, 0.604], ["N", 0.4972, 0.3347, 0.6033], ["N", 0.6676, 0.6775, 0.6007], ["N", 0.8392, 0.0071, 0.6022], ["N", 0.6608, 0.167, 0.6017], ["N", 0.8313, 0.5003, 0.6029], ["N", 0.9995, 0.8304, 0.6017], ["N", 0.9999, 0.337, 0.6014], ["Ga", 0.1672, 0.6669, 0.5594], ["Ga", 0.3342, 0.0003, 0.5599], ["Ga", 0.1676, 0.1672, 0.5594], ["Ga", 0.3321, 0.4993, 0.5611], ["Ga", 0.5003, 0.8341, 0.5607], ["Ga", 0.4992, 0.3331, 0.5601], ["Ga", 0.6655, 0.6684, 0.5583], ["Ga", 0.8337, 0.0003, 0.5595], ["Ga", 0.6648, 0.1657, 0.5593], ["Ga", 0.8332, 0.4985, 0.5591], ["Ga", 0.0014, 0.8342, 0.5587], ["Ga", 0.0007, 0.3337, 0.5592], ["N", 0.0, 0.5, 0.5455], ["N", 0.1667, 0.8333, 0.5455], ["N", 0.0, 0.0, 0.5455], ["N", 0.1667, 0.3333, 0.5455], ["N", 0.3333, 0.6667, 0.5455], ["N", 0.3333, 0.1667, 0.5455], ["N", 0.5, 0.5, 0.5455], ["N", 0.6667, 0.8333, 0.5455], ["N", 0.5, 0.0, 0.5455], ["N", 0.6667, 0.3333, 0.5455], ["N", 0.8333, 0.6667, 0.5455], ["N", 0.8333, 0.1667, 0.5455], ["Ga", 0.0, 0.5, 0.5025], ["Ga", 0.1667, 0.8333, 0.5025], ["Ga", 0.0, 0.0, 0.5025], ["Ga", 0.1667, 0.3333, 0.5025], ["Ga", 0.3333, 0.6667, 0.5025], ["Ga", 0.3333, 0.1667, 0.5025], ["Ga", 0.5, 0.5, 0.5025], ["Ga", 0.6667, 0.8333, 0.5025], ["Ga", 0.5, 0.0, 0.5025], ["Ga", 0.6667, 0.3333, 0.5025], ["Ga", 0.8333, 0.6667, 0.5025], ["Ga", 0.8333, 0.1667, 0.5025], ["N", 0.1667, 0.6667, 0.4884], ["N", 0.3333, 1.0, 0.4884], ["N", 0.1667, 0.1667, 0.4884], ["N", 0.3333, 0.5, 0.4884], ["N", 0.5, 0.8333, 0.4884], ["N", 0.5, 0.3333, 0.4884], ["N", 0.6667, 0.6667, 0.4884], ["N", 0.8333, 1.0, 0.4884], ["N", 0.6667, 0.1667, 0.4884], ["N", 0.8333, 0.5, 0.4884], ["N", 0.0, 0.8333, 0.4884], ["N", 1.0, 0.3333, 0.4884], ["Ga", 0.1667, 0.6667, 0.4454], ["Ga", 0.3333, 1.0, 0.4454], ["Ga", 0.1667, 0.1667, 0.4454], ["Ga", 0.3333, 0.5, 0.4454], ["Ga", 0.5, 0.8333, 0.4454], ["Ga", 0.5, 0.3333, 0.4454], ["Ga", 0.6667, 0.6667, 0.4454], ["Ga", 0.8333, 1.0, 0.4454], ["Ga", 0.6667, 0.1667, 0.4454], ["Ga", 0.8333, 0.5, 0.4454], ["Ga", 0.0, 0.8333, 0.4454], ["Ga", 1.0, 0.3333, 0.4454], ["N", 0.0, 0.5, 0.4313], ["N", 0.1667, 0.8333, 0.4313], ["N", 0.0, 0.0, 0.4313], ["N", 0.1667, 0.3333, 0.4313], ["N", 0.3333, 0.6667, 0.4313], ["N", 0.3333, 0.1667, 0.4313], ["N", 0.5, 0.5, 0.4313], ["N", 0.6667, 0.8333, 0.4313], ["N", 0.5, 0.0, 0.4313], ["N", 0.6667, 0.3333, 0.4313], ["N", 0.8333, 0.6667, 0.4313], ["N", 0.8333, 0.1667, 0.4313], ["Ga", 0.0, 0.5, 0.3883], ["Ga", 0.1667, 0.8333, 0.3883], ["Ga", 0.0, 0.0, 0.3883], ["Ga", 0.1667, 0.3333, 0.3883], ["Ga", 0.3333, 0.6667, 0.3883], ["Ga", 0.3333, 0.1667, 0.3883], ["Ga", 0.5, 0.5, 0.3883], ["Ga", 0.6667, 0.8333, 0.3883], ["Ga", 0.5, 0.0, 0.3883], ["Ga", 0.6667, 0.3333, 0.3883], ["Ga", 0.8333, 0.6667, 0.3883], ["Ga", 0.8333, 0.1667, 0.3883], ["N", 0.1667, 0.6667, 0.3742], ["N", 0.3333, 1.0, 0.3742], ["N", 0.1667, 0.1667, 0.3742], ["N", 0.3333, 0.5, 0.3742], ["N", 0.5, 0.8333, 0.3742], ["N", 0.5, 0.3333, 0.3742], ["N", 0.6667, 0.6667, 0.3742], ["N", 0.8333, 1.0, 0.3742], ["N", 0.6667, 0.1667, 0.3742], ["N", 0.8333, 0.5, 0.3742], ["N", 0.0, 0.8333, 0.3742], ["N", 1.0, 0.3333, 0.3742], ["H", 0.3333, 1.0, 0.3518], ["H", 0.1667, 0.1667, 0.3518], ["H", 0.3333, 0.5, 0.3518], ["H", 0.5, 0.8333, 0.3518], ["H", 0.6667, 0.6667, 0.3518], ["H", 0.6667, 0.1667, 0.3518], ["H", 0.8333, 0.5, 0.3518], ["H", 0.0, 0.8333, 0.3518], ["H", 1.0, 0.3333, 0.3518], ["Ga", 0.0022, 0.4966, 0.0004], ["Ga", 0.1698, 0.8363, 0.0001], ["Ga", 0.9998, 0.9977, 0.9995], ["Ga", 0.1677, 0.3313, 0.0018], ["Ga", 0.3319, 0.6649, 0.0017], ["Ga", 0.3321, 0.1649, 0.9993], ["Ga", 0.5004, 0.4996, 0.9992], ["Ga", 0.6635, 0.8311, 0.0004], ["Ga", 0.498, 0.999, 0.9992], ["Ga", 0.6657, 0.3331, 0.9999], ["Ga", 0.8362, 0.6654, 0.0022], ["Ga", 0.8324, 0.1649, 0.9991], ["N", 0.1658, 0.6672, 0.0144], ["N", 0.3347, 0.9999, 0.0142], ["N", 0.1655, 0.163, 0.0141], ["N", 0.3363, 0.5005, 0.0148], ["N", 0.4986, 0.8335, 0.0142], ["N", 0.4987, 0.3317, 0.0136], ["N", 0.6681, 0.6674, 0.014], ["N", 0.8317, 0.9987, 0.0136], ["N", 0.6657, 0.1652, 0.013], ["N", 0.8341, 0.4954, 0.0146], ["N", 0.0024, 0.8339, 0.0144], ["N", 0.9973, 0.3288, 0.0142], ["Ga", 0.1665, 0.667, 0.0572], ["Ga", 0.3338, 0.0001, 0.0569], ["Ga", 0.1666, 0.1657, 0.0569], ["Ga", 0.3344, 0.5003, 0.0573], ["Ga", 0.5001, 0.8339, 0.0571], ["Ga", 0.4997, 0.333, 0.0566], ["Ga", 0.6665, 0.6667, 0.057], ["Ga", 0.8334, 0.0002, 0.0567], ["Ga", 0.6666, 0.1664, 0.0565], ["Ga", 0.8335, 0.4988, 0.0573], ["Ga", 0.0009, 0.834, 0.0572], ["Ga", 0.9992, 0.3325, 0.0571], ["N", 0.0, 0.5, 0.0711], ["N", 0.1667, 0.8333, 0.0711], ["N", 0.0, 0.0, 0.0711], ["N", 0.1667, 0.3333, 0.0711], ["N", 0.3333, 0.6667, 0.0711], ["N", 0.3333, 0.1667, 0.0711], ["N", 0.5, 0.5, 0.0711], ["N", 0.6667, 0.8333, 0.0711], ["N", 0.5, 0.0, 0.0711], ["N", 0.6667, 0.3333, 0.0711], ["N", 0.8333, 0.6667, 0.0711], ["N", 0.8333, 0.1667, 0.0711], ["Ga", 0.0, 0.5, 0.1142], ["Ga", 0.1667, 0.8333, 0.1142], ["Ga", 0.0, 0.0, 0.1142], ["Ga", 0.1667, 0.3333, 0.1142], ["Ga", 0.3333, 0.6667, 0.1142], ["Ga", 0.3333, 0.1667, 0.1142], ["Ga", 0.5, 0.5, 0.1142], ["Ga", 0.6667, 0.8333, 0.1142], ["Ga", 0.5, 0.0, 0.1142], ["Ga", 0.6667, 0.3333, 0.1142], ["Ga", 0.8333, 0.6667, 0.1142], ["Ga", 0.8333, 0.1667, 0.1142], ["N", 0.1667, 0.6667, 0.1282], ["N", 0.3333, 1.0, 0.1282], ["N", 0.1667, 0.1667, 0.1282], ["N", 0.3333, 0.5, 0.1282], ["N", 0.5, 0.8333, 0.1282], ["N", 0.5, 0.3333, 0.1282], ["N", 0.6667, 0.6667, 0.1282], ["N", 0.8333, 1.0, 0.1282], ["N", 0.6667, 0.1667, 0.1282], ["N", 0.8333, 0.5, 0.1282], ["N", 0.0, 0.8333, 0.1282], ["N", 1.0, 0.3333, 0.1282], ["Ga", 0.1667, 0.6667, 0.1712], ["Ga", 0.3333, 1.0, 0.1712], ["Ga", 0.1667, 0.1667, 0.1712], ["Ga", 0.3333, 0.5, 0.1712], ["Ga", 0.5, 0.8333, 0.1712], ["Ga", 0.5, 0.3333, 0.1712], ["Ga", 0.6667, 0.6667, 0.1712], ["Ga", 0.8333, 1.0, 0.1712], ["Ga", 0.6667, 0.1667, 0.1712], ["Ga", 0.8333, 0.5, 0.1712], ["Ga", 0.0, 0.8333, 0.1712], ["Ga", 1.0, 0.3333, 0.1712], ["N", 0.0, 0.5, 0.1853], ["N", 0.1667, 0.8333, 0.1853], ["N", 0.0, 0.0, 0.1853], ["N", 0.1667, 0.3333, 0.1853], ["N", 0.3333, 0.6667, 0.1853], ["N", 0.3333, 0.1667, 0.1853], ["N", 0.5, 0.5, 0.1853], ["N", 0.6667, 0.8333, 0.1853], ["N", 0.5, 0.0, 0.1853], ["N", 0.6667, 0.3333, 0.1853], ["N", 0.8333, 0.6667, 0.1853], ["N", 0.8333, 0.1667, 0.1853], ["Ga", 0.0, 0.5, 0.2283], ["Ga", 0.1667, 0.8333, 0.2283], ["Ga", 0.0, 0.0, 0.2283], ["Ga", 0.1667, 0.3333, 0.2283], ["Ga", 0.3333, 0.6667, 0.2283], ["Ga", 0.3333, 0.1667, 0.2283], ["Ga", 0.5, 0.5, 0.2283], ["Ga", 0.6667, 0.8333, 0.2283], ["Ga", 0.5, 0.0, 0.2283], ["Ga", 0.6667, 0.3333, 0.2283], ["Ga", 0.8333, 0.6667, 0.2283], ["Ga", 0.8333, 0.1667, 0.2283], ["N", 0.1667, 0.6667, 0.2424], ["N", 0.3333, 1.0, 0.2424], ["N", 0.1667, 0.1667, 0.2424], ["N", 0.3333, 0.5, 0.2424], ["N", 0.5, 0.8333, 0.2424], ["N", 0.5, 0.3333, 0.2424], ["N", 0.6667, 0.6667, 0.2424], ["N", 0.8333, 1.0, 0.2424], ["N", 0.6667, 0.1667, 0.2424], ["N", 0.8333, 0.5, 0.2424], ["N", 0.0, 0.8333, 0.2424], ["N", 1.0, 0.3333, 0.2424], ["H", 0.3333, 1.0, 0.2648], ["H", 0.1667, 0.1667, 0.2648], ["H", 0.3333, 0.5, 0.2648], ["H", 0.5, 0.8333, 0.2648], ["H", 0.6667, 0.6667, 0.2648], ["H", 0.6667, 0.1667, 0.2648], ["H", 0.8333, 0.5, 0.2648], ["H", 0.0, 0.8333, 0.2648], ["H", 1.0, 0.3333, 0.2648], ["Zr", 0.9944, 0.2085, 0.8273], ["O", 0.6033, 0.559, 0.6516], ["O", 0.3858, 0.6788, 0.777], ["O", 0.1576, 0.8243, 0.6566], ["O", 0.5893, 0.4397, 0.8943], ["Zr", 0.5269, 0.0953, 0.8134], ["Zr", 0.2917, 0.0183, 0.9271], ["O", 0.1711, 0.8421, 0.9584], ["O", 0.8228, 0.5497, 0.7617], ["O", 0.024, 0.6694, 0.8055], ["O", 0.6391, 0.7564, 0.8011], ["O", 0.1823, 0.506, 0.7091], ["Zr", 0.6712, 0.1859, 0.9311], ["O", 0.1059, 0.1811, 0.8567], ["O", 0.3258, 0.7007, 0.6577], ["O", 0.931, 0.2463, 0.7042], ["Zr", 0.6743, 0.127, 0.7469], ["O", 0.6949, 0.6947, 0.9132], ["O", 0.1288, 0.5979, 0.9087], ["O", 0.1698, 0.3462, 0.9029], ["O", 0.8497, 0.1773, 0.8616], ["O", 0.5094, 0.6524, 0.6938], ["O", 0.663, 0.3266, 0.6572], ["O", 0.8048, 0.3255, 0.9049], ["O", 0.9983, 0.5984, 0.8617], ["Zr", 0.4914, 0.2238, 0.687], ["O", 0.3174, 0.0793, 0.7133], ["O", 0.4914, 0.1483, 0.9086], ["O", 0.1802, 0.3519, 0.9627], ["O", 0.6536, 0.9888, 0.7795], ["O", 0.2977, 0.9016, 0.7885], ["Zr", 0.4739, 0.8248, 0.9333], ["Zr", 0.8762, 0.4382, 0.7881], ["Zr", 0.9128, 0.0899, 0.6751], ["O", 0.3885, 0.1276, 0.8354], ["Zr", 0.024, 0.6646, 0.9379], ["O", 0.9424, 0.5217, 0.7084], ["Zr", 0.8882, 0.7871, 0.8887], ["O", 0.351, 0.8697, 0.9066], ["O", 0.1001, 0.8439, 0.9008], ["Si", 0.7412, 0.9159, 0.79], ["O", 0.097, 0.7912, 0.7093], ["Si", 0.5095, 0.6359, 0.7831], ["O", 0.6347, 0.2423, 0.8538], ["O", 0.9638, 0.375, 0.8245], ["Si", 0.9821, 0.0071, 0.7453], ["O", 0.6519, 0.9861, 0.9086], ["O", 0.6474, 0.8436, 0.959], ["Si", 0.2196, 0.2643, 0.8817], ["Si", 0.298, 0.3514, 0.7822], ["Zr", 0.8352, 0.3419, 0.6824], ["O", 0.3185, 0.1368, 0.9597], ["Zr", 0.8233, 0.9835, 0.937], ["O", 0.6935, 0.2518, 0.7959], ["Zr", 0.7053, 0.9682, 0.8636], ["O", 0.3186, 0.2194, 0.7754], ["O", 0.653, 0.9911, 0.7136], ["O", 0.5516, 0.6277, 0.7497], ["O", 0.7484, 0.6391, 0.7005], ["O", 0.4011, 0.6329, 0.9083], ["Si", 0.9284, 0.6395, 0.8344], ["O", 0.9015, 0.7619, 0.8458], ["Zr", 0.8973, 0.6583, 0.7268], ["O", 0.0352, 0.5092, 0.9598], ["Zr", 0.0614, 0.358, 0.7407], ["O", 0.0003, 0.9694, 0.6552], ["Zr", 0.6802, 0.5139, 0.9353], ["O", 0.4353, 0.4818, 0.7984], ["O", 0.3565, 0.7735, 0.7124], ["O", 0.8138, 0.1849, 0.654], ["O", 0.3178, 0.1364, 0.6577], ["O", 0.4931, 0.9961, 0.9574], ["Zr", 0.1597, 0.6596, 0.6866], ["O", 0.4952, 0.1023, 0.7613], ["O", 0.8143, 0.1485, 0.9568], ["O", 0.1604, 0.3093, 0.8013], ["O", 0.0764, 0.9397, 0.7554], ["O", 0.3351, 0.671, 0.9607], ["O", 0.672, 0.3351, 0.9583], ["O", 0.5002, 0.4007, 0.6976], ["O", 0.8537, 0.6433, 0.9625], ["Zr", 0.3796, 0.6142, 0.7296], ["O", 0.0774, 0.2348, 0.654], ["Zr", 0.203, 0.4881, 0.9343], ["O", 0.0061, 0.5039, 0.6564], ["Zr", 0.1996, 0.7388, 0.8774], ["O", 0.7933, 0.4879, 0.8281], ["O", 0.4979, 0.0109, 0.66], ["Zr", 0.5281, 0.8697, 0.6822], ["O", 0.8668, 0.2919, 0.7573], ["O", 0.5323, 0.5069, 0.9597], ["O", 0.7021, 0.897, 0.6577], ["O", 0.2656, 0.154, 0.8959], ["O", 0.0356, 0.1678, 0.7518], ["Si", 0.5911, 0.5643, 0.6869], ["Zr", 0.5258, 0.5882, 0.8846], ["O", 0.6382, 0.7572, 0.862], ["Zr", 0.2909, 0.0435, 0.759], ["O", 0.3712, 0.381, 0.8665], ["Zr", 0.4675, 0.2451, 0.8717], ["O", 0.0905, 0.5254, 0.7698], ["O", 0.8364, 0.0042, 0.8186], ["O", 0.274, 0.4145, 0.751], ["O", 0.8677, 0.6113, 0.9088], ["O", 0.833, 0.9125, 0.7621], ["O", 0.9688, 0.9789, 0.9595], ["O", 0.8809, 0.9631, 0.8955], ["Zr", 0.1473, 0.9672, 0.6832], ["O", 0.9802, 0.9917, 0.7089], ["Zr", 0.2253, 0.7022, 0.797], ["Zr", 0.8359, 0.3592, 0.8608], ["O", 0.6611, 0.2468, 0.7105], ["O", 0.5622, 0.9702, 0.8398], ["O", 0.2694, 0.7105, 0.8394]]}, "structure_after_r2scan": {"lattice_angstrom": [[9.567, 5.524, 0.0], [-9.567, 5.524, 0.0], [0.0, 0.0, 45.503]], "sites_fractional": [["Ga", 0.0026, 0.5021, 0.6162], ["Ga", 0.1678, 0.8317, 0.6163], ["Ga", 0.0037, 0.9996, 0.6154], ["Ga", 0.1548, 0.3215, 0.6188], ["Ga", 0.3313, 0.6692, 0.6184], ["Ga", 0.3301, 0.1635, 0.6171], ["Ga", 0.5051, 0.5065, 0.6168], ["Ga", 0.6735, 0.8445, 0.6183], ["Ga", 0.4983, 0.0027, 0.6191], ["Ga", 0.6625, 0.3327, 0.617], ["Ga", 0.8277, 0.6666, 0.6106], ["Ga", 0.8302, 0.1725, 0.614], ["N", 0.1666, 0.667, 0.6019], ["N", 0.3328, 0.9991, 0.6027], ["N", 0.1683, 0.1654, 0.6018], ["N", 0.329, 0.4966, 0.606], ["N", 0.5016, 0.8358, 0.604], ["N", 0.4969, 0.3343, 0.6033], ["N", 0.6676, 0.6773, 0.6009], ["N", 0.839, 0.0068, 0.6024], ["N", 0.6606, 0.167, 0.6018], ["N", 0.831, 0.4999, 0.603], ["N", 0.9995, 0.8304, 0.6019], ["N", 0.0, 0.3367, 0.6015], ["Ga", 0.1671, 0.6669, 0.5596], ["Ga", 0.3342, 0.0002, 0.56], ["Ga", 0.1676, 0.1672, 0.5595], ["Ga", 0.3318, 0.4992, 0.5612], ["Ga", 0.5003, 0.8342, 0.5608], ["Ga", 0.4991, 0.3328, 0.5601], ["Ga", 0.6657, 0.6687, 0.5585], ["Ga", 0.8338, 0.0004, 0.5596], ["Ga", 0.6647, 0.1658, 0.5595], ["Ga", 0.8332, 0.4985, 0.5593], ["Ga", 0.0014, 0.8341, 0.5588], ["Ga", 0.0008, 0.3338, 0.5593], ["N", 0.0, 0.5, 0.5455], ["N", 0.1667, 0.8333, 0.5455], ["N", 0.0, 0.0, 0.5455], ["N", 0.1667, 0.3333, 0.5455], ["N", 0.3333, 0.6667, 0.5455], ["N", 0.3333, 0.1667, 0.5455], ["N", 0.5, 0.5, 0.5455], ["N", 0.6667, 0.8333, 0.5455], ["N", 0.5, 0.0, 0.5455], ["N", 0.6667, 0.3333, 0.5455], ["N", 0.8333, 0.6667, 0.5455], ["N", 0.8333, 0.1667, 0.5455], ["Ga", 0.0, 0.5, 0.5025], ["Ga", 0.1667, 0.8333, 0.5025], ["Ga", 0.0, 0.0, 0.5025], ["Ga", 0.1667, 0.3333, 0.5025], ["Ga", 0.3333, 0.6667, 0.5025], ["Ga", 0.3333, 0.1667, 0.5025], ["Ga", 0.5, 0.5, 0.5025], ["Ga", 0.6667, 0.8333, 0.5025], ["Ga", 0.5, 0.0, 0.5025], ["Ga", 0.6667, 0.3333, 0.5025], ["Ga", 0.8333, 0.6667, 0.5025], ["Ga", 0.8333, 0.1667, 0.5025], ["N", 0.1667, 0.6667, 0.4884], ["N", 0.3333, 1.0, 0.4884], ["N", 0.1667, 0.1667, 0.4884], ["N", 0.3333, 0.5, 0.4884], ["N", 0.5, 0.8333, 0.4884], ["N", 0.5, 0.3333, 0.4884], ["N", 0.6667, 0.6667, 0.4884], ["N", 0.8333, 1.0, 0.4884], ["N", 0.6667, 0.1667, 0.4884], ["N", 0.8333, 0.5, 0.4884], ["N", 0.0, 0.8333, 0.4884], ["N", 1.0, 0.3333, 0.4884], ["Ga", 0.1667, 0.6667, 0.4454], ["Ga", 0.3333, 1.0, 0.4454], ["Ga", 0.1667, 0.1667, 0.4454], ["Ga", 0.3333, 0.5, 0.4454], ["Ga", 0.5, 0.8333, 0.4454], ["Ga", 0.5, 0.3333, 0.4454], ["Ga", 0.6667, 0.6667, 0.4454], ["Ga", 0.8333, 1.0, 0.4454], ["Ga", 0.6667, 0.1667, 0.4454], ["Ga", 0.8333, 0.5, 0.4454], ["Ga", 0.0, 0.8333, 0.4454], ["Ga", 1.0, 0.3333, 0.4454], ["N", 0.0, 0.5, 0.4313], ["N", 0.1667, 0.8333, 0.4313], ["N", 0.0, 0.0, 0.4313], ["N", 0.1667, 0.3333, 0.4313], ["N", 0.3333, 0.6667, 0.4313], ["N", 0.3333, 0.1667, 0.4313], ["N", 0.5, 0.5, 0.4313], ["N", 0.6667, 0.8333, 0.4313], ["N", 0.5, 0.0, 0.4313], ["N", 0.6667, 0.3333, 0.4313], ["N", 0.8333, 0.6667, 0.4313], ["N", 0.8333, 0.1667, 0.4313], ["Ga", 0.0, 0.5, 0.3883], ["Ga", 0.1667, 0.8333, 0.3883], ["Ga", 0.0, 0.0, 0.3883], ["Ga", 0.1667, 0.3333, 0.3883], ["Ga", 0.3333, 0.6667, 0.3883], ["Ga", 0.3333, 0.1667, 0.3883], ["Ga", 0.5, 0.5, 0.3883], ["Ga", 0.6667, 0.8333, 0.3883], ["Ga", 0.5, 0.0, 0.3883], ["Ga", 0.6667, 0.3333, 0.3883], ["Ga", 0.8333, 0.6667, 0.3883], ["Ga", 0.8333, 0.1667, 0.3883], ["N", 0.1667, 0.6667, 0.3742], ["N", 0.3333, 1.0, 0.3742], ["N", 0.1667, 0.1667, 0.3742], ["N", 0.3333, 0.5, 0.3742], ["N", 0.5, 0.8333, 0.3742], ["N", 0.5, 0.3333, 0.3742], ["N", 0.6667, 0.6667, 0.3742], ["N", 0.8333, 1.0, 0.3742], ["N", 0.6667, 0.1667, 0.3742], ["N", 0.8333, 0.5, 0.3742], ["N", 0.0, 0.8333, 0.3742], ["N", 1.0, 0.3333, 0.3742], ["H", 0.3333, 1.0, 0.3518], ["H", 0.1667, 0.1667, 0.3518], ["H", 0.3333, 0.5, 0.3518], ["H", 0.5, 0.8333, 0.3518], ["H", 0.6667, 0.6667, 0.3518], ["H", 0.6667, 0.1667, 0.3518], ["H", 0.8333, 0.5, 0.3518], ["H", 0.0, 0.8333, 0.3518], ["H", 1.0, 0.3333, 0.3518], ["Ga", 0.003, 0.4973, 0.0002], ["Ga", 0.1701, 0.8361, 0.9999], ["Ga", 0.0005, 0.998, 0.0], ["Ga", 0.1683, 0.3319, 0.0015], ["Ga", 0.3329, 0.6651, 0.0014], ["Ga", 0.3326, 0.1647, 0.999], ["Ga", 0.501, 0.4993, 0.9992], ["Ga", 0.6647, 0.8316, 0.0004], ["Ga", 0.4988, 0.9986, 0.999], ["Ga", 0.6662, 0.3326, 0.9999], ["Ga", 0.8367, 0.6651, 0.002], ["Ga", 0.8331, 0.1656, 0.9993], ["N", 0.167, 0.6675, 0.0143], ["N", 0.3354, 0.9997, 0.0141], ["N", 0.1667, 0.1638, 0.0141], ["N", 0.3369, 0.5008, 0.0147], ["N", 0.4997, 0.8336, 0.0142], ["N", 0.4993, 0.3312, 0.0136], ["N", 0.6691, 0.6675, 0.0139], ["N", 0.8325, 0.9994, 0.0138], ["N", 0.6661, 0.1651, 0.0131], ["N", 0.8346, 0.4953, 0.0145], ["N", 0.003, 0.8335, 0.0144], ["N", 0.9983, 0.3297, 0.0142], ["Ga", 0.1666, 0.6671, 0.057], ["Ga", 0.3338, 0.0001, 0.0568], ["Ga", 0.1669, 0.166, 0.0569], ["Ga", 0.3344, 0.5003, 0.0572], ["Ga", 0.5, 0.8339, 0.057], ["Ga", 0.4996, 0.3329, 0.0566], ["Ga", 0.6666, 0.6668, 0.0569], ["Ga", 0.8333, 0.0002, 0.0568], ["Ga", 0.6665, 0.1664, 0.0565], ["Ga", 0.8335, 0.4988, 0.0572], ["Ga", 0.0009, 0.8338, 0.0571], ["Ga", 0.9993, 0.3327, 0.057], ["N", 0.0, 0.5, 0.0711], ["N", 0.1667, 0.8333, 0.0711], ["N", 0.0, 0.0, 0.0711], ["N", 0.1667, 0.3333, 0.0711], ["N", 0.3333, 0.6667, 0.0711], ["N", 0.3333, 0.1667, 0.0711], ["N", 0.5, 0.5, 0.0711], ["N", 0.6667, 0.8333, 0.0711], ["N", 0.5, 0.0, 0.0711], ["N", 0.6667, 0.3333, 0.0711], ["N", 0.8333, 0.6667, 0.0711], ["N", 0.8333, 0.1667, 0.0711], ["Ga", 0.0, 0.5, 0.1142], ["Ga", 0.1667, 0.8333, 0.1142], ["Ga", 0.0, 0.0, 0.1142], ["Ga", 0.1667, 0.3333, 0.1142], ["Ga", 0.3333, 0.6667, 0.1142], ["Ga", 0.3333, 0.1667, 0.1142], ["Ga", 0.5, 0.5, 0.1142], ["Ga", 0.6667, 0.8333, 0.1142], ["Ga", 0.5, 0.0, 0.1142], ["Ga", 0.6667, 0.3333, 0.1142], ["Ga", 0.8333, 0.6667, 0.1142], ["Ga", 0.8333, 0.1667, 0.1142], ["N", 0.1667, 0.6667, 0.1282], ["N", 0.3333, 1.0, 0.1282], ["N", 0.1667, 0.1667, 0.1282], ["N", 0.3333, 0.5, 0.1282], ["N", 0.5, 0.8333, 0.1282], ["N", 0.5, 0.3333, 0.1282], ["N", 0.6667, 0.6667, 0.1282], ["N", 0.8333, 1.0, 0.1282], ["N", 0.6667, 0.1667, 0.1282], ["N", 0.8333, 0.5, 0.1282], ["N", 0.0, 0.8333, 0.1282], ["N", 1.0, 0.3333, 0.1282], ["Ga", 0.1667, 0.6667, 0.1712], ["Ga", 0.3333, 1.0, 0.1712], ["Ga", 0.1667, 0.1667, 0.1712], ["Ga", 0.3333, 0.5, 0.1712], ["Ga", 0.5, 0.8333, 0.1712], ["Ga", 0.5, 0.3333, 0.1712], ["Ga", 0.6667, 0.6667, 0.1712], ["Ga", 0.8333, 1.0, 0.1712], ["Ga", 0.6667, 0.1667, 0.1712], ["Ga", 0.8333, 0.5, 0.1712], ["Ga", 0.0, 0.8333, 0.1712], ["Ga", 1.0, 0.3333, 0.1712], ["N", 0.0, 0.5, 0.1853], ["N", 0.1667, 0.8333, 0.1853], ["N", 0.0, 0.0, 0.1853], ["N", 0.1667, 0.3333, 0.1853], ["N", 0.3333, 0.6667, 0.1853], ["N", 0.3333, 0.1667, 0.1853], ["N", 0.5, 0.5, 0.1853], ["N", 0.6667, 0.8333, 0.1853], ["N", 0.5, 0.0, 0.1853], ["N", 0.6667, 0.3333, 0.1853], ["N", 0.8333, 0.6667, 0.1853], ["N", 0.8333, 0.1667, 0.1853], ["Ga", 0.0, 0.5, 0.2283], ["Ga", 0.1667, 0.8333, 0.2283], ["Ga", 0.0, 0.0, 0.2283], ["Ga", 0.1667, 0.3333, 0.2283], ["Ga", 0.3333, 0.6667, 0.2283], ["Ga", 0.3333, 0.1667, 0.2283], ["Ga", 0.5, 0.5, 0.2283], ["Ga", 0.6667, 0.8333, 0.2283], ["Ga", 0.5, 0.0, 0.2283], ["Ga", 0.6667, 0.3333, 0.2283], ["Ga", 0.8333, 0.6667, 0.2283], ["Ga", 0.8333, 0.1667, 0.2283], ["N", 0.1667, 0.6667, 0.2424], ["N", 0.3333, 1.0, 0.2424], ["N", 0.1667, 0.1667, 0.2424], ["N", 0.3333, 0.5, 0.2424], ["N", 0.5, 0.8333, 0.2424], ["N", 0.5, 0.3333, 0.2424], ["N", 0.6667, 0.6667, 0.2424], ["N", 0.8333, 1.0, 0.2424], ["N", 0.6667, 0.1667, 0.2424], ["N", 0.8333, 0.5, 0.2424], ["N", 0.0, 0.8333, 0.2424], ["N", 1.0, 0.3333, 0.2424], ["H", 0.3333, 1.0, 0.2648], ["H", 0.1667, 0.1667, 0.2648], ["H", 0.3333, 0.5, 0.2648], ["H", 0.5, 0.8333, 0.2648], ["H", 0.6667, 0.6667, 0.2648], ["H", 0.6667, 0.1667, 0.2648], ["H", 0.8333, 0.5, 0.2648], ["H", 0.0, 0.8333, 0.2648], ["H", 1.0, 0.3333, 0.2648], ["Zr", 0.999, 0.2097, 0.826], ["O", 0.5974, 0.5558, 0.6517], ["O", 0.3876, 0.6769, 0.7769], ["O", 0.1571, 0.8254, 0.6568], ["O", 0.5892, 0.438, 0.8943], ["Zr", 0.5362, 0.0976, 0.8149], ["Zr", 0.2894, 0.0162, 0.9269], ["O", 0.17, 0.8404, 0.9585], ["O", 0.8232, 0.553, 0.7622], ["O", 0.024, 0.6631, 0.8059], ["O", 0.6401, 0.7569, 0.801], ["O", 0.18, 0.5052, 0.709], ["Zr", 0.6702, 0.1834, 0.9309], ["O", 0.1053, 0.1795, 0.8565], ["O", 0.3233, 0.7004, 0.6576], ["O", 0.9294, 0.2444, 0.7044], ["Zr", 0.6709, 0.1277, 0.7475], ["O", 0.6901, 0.6894, 0.9141], ["O", 0.1308, 0.5978, 0.9088], ["O", 0.1725, 0.3465, 0.9027], ["O", 0.8559, 0.1776, 0.8613], ["O", 0.5051, 0.6507, 0.6937], ["O", 0.6622, 0.3263, 0.6575], ["O", 0.8051, 0.3233, 0.9048], ["O", 0.9998, 0.5939, 0.8618], ["Zr", 0.4895, 0.2232, 0.6873], ["O", 0.3177, 0.077, 0.7134], ["O", 0.4902, 0.1453, 0.9086], ["O", 0.1793, 0.3517, 0.9625], ["O", 0.6557, 0.992, 0.7803], ["O", 0.287, 0.8898, 0.7862], ["Zr", 0.4776, 0.8237, 0.9329], ["Zr", 0.8768, 0.4398, 0.788], ["Zr", 0.9164, 0.0931, 0.6748], ["O", 0.3901, 0.1214, 0.8358], ["Zr", 0.0237, 0.6645, 0.9373], ["O", 0.9397, 0.52, 0.7087], ["Zr", 0.8793, 0.7825, 0.8881], ["O", 0.3508, 0.8674, 0.9072], ["O", 0.0991, 0.8403, 0.901], ["Si", 0.7423, 0.9164, 0.7898], ["O", 0.0925, 0.7908, 0.7094], ["Si", 0.5134, 0.6366, 0.7824], ["O", 0.6366, 0.2406, 0.8542], ["O", 0.9652, 0.3742, 0.824], ["Si", 0.981, 0.0112, 0.7462], ["O", 0.6563, 0.9866, 0.9087], ["O", 0.6519, 0.8457, 0.9593], ["Si", 0.2198, 0.2629, 0.8813], ["Si", 0.3018, 0.3532, 0.7821], ["Zr", 0.8336, 0.3411, 0.6826], ["O", 0.319, 0.1351, 0.9595], ["Zr", 0.8278, 0.9879, 0.9377], ["O", 0.6992, 0.2536, 0.7966], ["Zr", 0.7159, 0.9696, 0.8638], ["O", 0.3179, 0.2187, 0.7756], ["O", 0.643, 0.9874, 0.7146], ["O", 0.5528, 0.63, 0.7488], ["O", 0.744, 0.6375, 0.7002], ["O", 0.4053, 0.6338, 0.9077], ["Si", 0.9305, 0.6373, 0.8348], ["O", 0.909, 0.7629, 0.8458], ["Zr", 0.8927, 0.6559, 0.7266], ["O", 0.0368, 0.5114, 0.9598], ["Zr", 0.0588, 0.3578, 0.7407], ["O", 0.9995, 0.9693, 0.6555], ["Zr", 0.6794, 0.511, 0.9354], ["O", 0.4432, 0.4826, 0.7974], ["O", 0.3516, 0.7713, 0.7123], ["O", 0.8154, 0.1862, 0.654], ["O", 0.3167, 0.1367, 0.6579], ["O", 0.4966, 0.9947, 0.9575], ["Zr", 0.158, 0.6593, 0.6867], ["O", 0.4952, 0.1037, 0.7637], ["O", 0.8149, 0.1502, 0.9574], ["O", 0.1723, 0.3207, 0.803], ["O", 0.0764, 0.9456, 0.7561], ["O", 0.3392, 0.6711, 0.9605], ["O", 0.6714, 0.3322, 0.9583], ["O", 0.4962, 0.3993, 0.6981], ["O", 0.8534, 0.6415, 0.9624], ["Zr", 0.3768, 0.6134, 0.7297], ["O", 0.0819, 0.2386, 0.6545], ["Zr", 0.205, 0.4888, 0.9341], ["O", 0.0036, 0.5027, 0.6566], ["Zr", 0.2005, 0.7399, 0.8775], ["O", 0.7934, 0.4867, 0.8289], ["O", 0.4974, 0.0106, 0.66], ["Zr", 0.5262, 0.869, 0.6824], ["O", 0.8633, 0.2971, 0.756], ["O", 0.5318, 0.5039, 0.9599], ["O", 0.7008, 0.8975, 0.6579], ["O", 0.265, 0.1529, 0.8959], ["O", 0.0262, 0.1678, 0.7556], ["Si", 0.5861, 0.5623, 0.6869], ["Zr", 0.5283, 0.5863, 0.884], ["O", 0.6598, 0.7587, 0.863], ["Zr", 0.29, 0.0414, 0.7593], ["O", 0.3721, 0.3782, 0.8663], ["Zr", 0.4675, 0.2425, 0.8716], ["O", 0.0904, 0.523, 0.7694], ["O", 0.8399, 0.003, 0.8183], ["O", 0.2726, 0.4127, 0.7509], ["O", 0.866, 0.6099, 0.9085], ["O", 0.8289, 0.9097, 0.7614], ["O", 0.9707, 0.9806, 0.9602], ["O", 0.8847, 0.9629, 0.8965], ["Zr", 0.147, 0.9676, 0.6835], ["O", 0.9861, 0.0046, 0.7097], ["Zr", 0.2246, 0.697, 0.7968], ["Zr", 0.8396, 0.359, 0.8608], ["O", 0.6581, 0.2449, 0.7106], ["O", 0.5692, 0.9689, 0.8412], ["O", 0.2711, 0.7146, 0.8394]]}, "definitions": "The barrier for holes is the channel's valence edge less the insulator's, and that for electrons is the insulator's conduction edge less the channel's. By our own rule, the glass's valence edge passes over one filled level for every 20 anions, which in oxides usually puts it 0.2 to 0.7 eV under the highest, and with nitrogen can put it further. Its conduction edge passes over up to as many empty levels that are spread over fewer than ten atoms.", "run_times": ["r²SCAN and HSE06 on the channel's crystal (4 atoms): 11 s on 16 vCPUs (Intel Xeon).", "melt, quench and vibrations of the glass with PET-MAD, 6 runs (105 atoms): 1,976 to 2,163 s each on 4 vCPUs (AMD EPYC).", "r²SCAN relaxation of the glass in the DFT code, 6 runs (105 atoms): 172 to 545 s each on 16 vCPUs (AMD EPYC, Intel Xeon).", "levels of the glass in the DFT code, once with HSE06 and twice with dielectric-dependent PBE0, 6 runs (105 atoms): 219 to 463 s each on 16 vCPUs (AMD EPYC, Intel Xeon).", "melt and quench of the insulator on the channel with PET-MAD, 10 runs (282 atoms): 1,074 to 4,193 s each on 16 vCPUs (AMD EPYC, Intel Xeon).", "r²SCAN relaxation of the stack in the DFT code, 10 runs (372 atoms): 355 to 721 s each on 16 vCPUs (AMD EPYC, Intel Xeon)."]}